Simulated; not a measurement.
{"formula": "SrAgPoF", "space_group": "P4/nmm", "property": "orbital make-up of the electronic states", "method": {"name": "r²SCAN, with Löwdin's projections of the states", "program": "our DFT code", "known_error": "In our tests on 61 crystals, our DFT code and VASP agreed within 0.05 eV on a centre and 1 point on a share nine times in ten, but another choice of orbitals often changes a share by 10 to 60% of itself, and typically moves a centre by 0.1 eV, or by 0.3 for an early metal's d and 0.7 for a metal's p."}, "notes": ["Our DFT code projects the states on free atoms' orbitals, made orthogonal by Löwdin's method, and our own script averages over energy, so counts and shares are approximate.", "A shell's centre is the mean energy of the middle 80% of its filled states, over all its element's atoms, and its marks are the means around their 10% and 90% points. Its count includes its share of the bonds, so a formally empty shell has one too.", "What a shell has below the lowest energy that is counted, as in the 2s bands of N, O and F, is left out, so its count can be short.", "Energies are from the valence-band top, and states are counted down to −12 eV. A shell may have gaps between its marks, so its centre is a mean and needn't be a level. Weight in a distant band can pull a mark far out, and the centre too.", "The shares of the highest filled and the lowest empty state are means over any states that are degenerate with them. Those within 0.3 eV can differ, since a flatter band nearby can outweigh that state.", "The empty d shell of Sr is projected on for the shares, and not for the counts.", "The d shell of Sr is wide enough to take in part of the neighbours' states, so its weight in the filled states can be too high.", "These states are calculated without spin–orbit coupling, which would split Po 6p, and could mix or swap the make-up of the band edges.", "The remaining notes are on the crystal's structure and ground state.", "Nearly all the compounds of Po from which the hull is built are copies of like elements' compounds, so a missing competing phase is likelier than usual.", "The ground state's two gaps alone don't show whether spin–orbit coupling has inverted the bands.", "Without spin–orbit coupling, the gap in r²SCAN of a compound of Pb, Bi or Po can be far wider than the real one, as it is in PbTe and Bi₂Te₃.", "With spin–orbit coupling a gap in r²SCAN is usually too narrow, unless the bands are inverted, so it needn't be nearer the real one than the gap without."], "caution": "Some of these results are doubtful; see the notes after them.", "values": {"filled_shells": {"Ag 4d": {"electrons_per_atom": 9.9, "centre_eV": -4.11, "lower_mark_eV": -4.8, "upper_mark_eV": -2.7}, "Po 6p": {"electrons_per_atom": 5.1, "centre_eV": -2.22, "lower_mark_eV": -4.6, "upper_mark_eV": -0.6}, "F 2p": {"electrons_per_atom": 5.8, "centre_eV": -6.21, "lower_mark_eV": -6.6, "upper_mark_eV": -5.8}}, "shares_within_0.3_eV_of_the_valence_band_top_percent": {"Po 6p": 76, "Ag 4d": 12, "Sr 4d": 9, "F 2p": 1, "the rest": 3}, "shares_within_0.3_eV_of_the_conduction_band_bottom_percent": {"Po 6p": 18, "Sr 4d": 3, "F 2p": 1, "the rest": 78}, "shares_of_the_highest_filled_state_percent": {"Po 6p": 78, "Ag 4d": 12, "Sr 4d": 8, "F 2p": 1, "the rest": 1}, "shares_of_the_lowest_empty_state_percent": {"Po 6p": 13, "Sr 4d": 1, "the rest": 86}}, "structure": {"origin_choice": 2, "cell": {"a": 4.394, "c": 9.935}, "sites": [["Sr", "2c", 0.25, 0.25, 0.3714], ["Ag", "2a", 0.75, 0.25, 0], ["Po", "2c", 0.25, 0.25, 0.7977], ["F", "2b", 0.75, 0.25, 0.5]], "relaxed_in": "r²SCAN", "starting_structure": "a calculated one, made by putting other elements into a structure from the Materials Project or the Crystallography Open Database, with its cell estimated from like compounds, by learned potentials and a fit to DFT's volumes"}, "ground_state": {"method": "r²SCAN", "program": "our DFT code", "energy_above_hull_meV_per_atom": 15, "magnetic_order": "none"}, "notes_on_the_results": {"notes": ["The rest of the states lies in shells that aren't named, such as most elements' outer s, or in no orbital, as between the atoms. At the conduction-band bottom it is so large that the named shells are a poor description. Most metals' empty p shells aren't projected on, so their neighbours' counts and shares take in part of that weight."]}, "run_times": {"this_property": ["Our DFT code, r²SCAN single point with density of states, 2 runs (8 atoms, 108 k-points, 1,014-point k-mesh for the density of states): 12 to 20 s each on 16 vCPUs (Intel Xeon).", "Of these, the runs added for the analysis of the shells (methods run: r²SCAN) used 3.2 vCPU-minutes.", "Of these, the runs added for the analysis of the band edges (methods run: r²SCAN) used 5.3 vCPU-minutes.", "A calculation may also rest on runs that weren't added for it."]}}